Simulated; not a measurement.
{"formula": "Cs2NaPuBr6", "space_group": "Fm-3m", "property": "relaxed structure and formation energy", "method": {"name": "r²SCAN+rVV10", "program": "dft", "known_error": "On compounds of Pa to Cm in our tests, with or without rVV10, it missed over 50 measured formation enthalpies by 0.07 to 0.08 eV per atom and 147 volumes by 2.2% on average."}, "notes": ["A learned potential took the relaxation's first steps, and DFT finished it. No distortion of lower symmetry was looked for, except any that an order of spins or orbitals brings, so the crystal may be unstable against one.", "The values with spin–orbit coupling rest on a further run, with no atom moved and the spins started along c. All the others leave it out. With Pa to Cm we haven't tested the coupling's effect on the formation energy against measurement, and it can differ much between functionals and between programs.", "The hull is built from a list of measured and predicted phases of these elements, in the same method. Most of those were relaxed by a learned potential and then loosely by DFT, which in a few left the potential's cell as it was.", "In our tests the cohesive energies of Th to Cm missed by up to 1 eV per atom.", "The density takes Pu's mass number as 244.", "The formation energy is relative to bcc Cs, bcc Na, distorted δ-Pu (not its usual form, antiferromagnetic in r²SCAN+rVV10, unlike the real metal) and solid Br₂.", "Our list of phases has no other structure of this formula, so none was compared.", "A partly filled 5f shell has several states in r²SCAN, and a calculation can end in one that is up to 0.1 eV per atom above the lowest, with another gap and another ranking of the magnetic orders.", "The moments on plutonium are the spins alone, without the orbital moment, which opposes the spin and is usually as large or larger. The real moments on plutonium, and their order, may be quite different, or they may vanish. With five 5f electrons plutonium's real moment is about 1 μB at most, and with six it is zero, so a larger spin here doesn't mean a larger real moment.", "Plutonium has no stable isotope, so this crystal is radioactive.", "Its gap is called direct or indirect in the zone of the magnetic cell, which is twice as large as the crystal's primitive cell and folds its bands. r²SCAN puts the filled 5f levels of plutonium too high and the empty ones too low, so the real gap may be much wider than r²SCAN's, as it was by 1.5 to 2 eV in our tests of three dioxides.", "With spin–orbit coupling a gap in r²SCAN+rVV10 is usually too narrow, so it needn't be nearer the real one than the gap without.", "r²SCAN+rVV10 can choose the wrong magnetic order, or give one to a crystal that really has none."], "caution": "Some of these results are doubtful; see the notes after them.", "structure": {"cell": {"a": 11.345}, "sites": [["Cs", "8c", 0.25, 0.25, 0.25], ["Na", "4a", 0, 0, 0], ["Pu", "4b", 0.5, 0.5, 0.5], ["Br", "24e", 0.2497, 0, 0]], "relaxed_in": "r²SCAN+rVV10", "before_relaxation": {"source": "a calculated one from the Alexandria database", "space_group": "Fm-3m", "cell": {"a": 11.607}, "sites": [["Cs", "8c", 0.25, 0.25, 0.25], ["Na", "4a", 0, 0, 0], ["Pu", "4b", 0.5, 0.5, 0.5], ["Br", "24e", 0.2534, 0, 0]]}}, "values": {"formation_energy_eV_per_atom": -2.0, "energy_above_hull_meV_per_atom": 0, "cohesive_energy_eV_per_atom": 3.53, "band_gap_eV": 1.12, "gap_is_direct": true, "least_direct_gap_eV": 1.12, "density_g_per_cm3": 4.6, "volume_Å3_per_atom": 36.51, "magnetic_order": "antiferromagnetic", "kind_of_order_is_decided_in_this_method": false, "net_moment_μB_per_formula_unit": 0.0, "formation_energy_with_spin_orbit_eV_per_atom": -1.987, "band_gap_with_spin_orbit_eV": 0.88, "dimensions_of_bonding": 3, "is_polar": false, "nearest_neighbours_Å": {"Na–Br": 2.83, "Pu–Br": 2.84, "Cs–Br": 4.01}, "neighbours": {"Cs": "12 Br at 4.01 Å [CsBr₁₂ cuboctahedron]", "Na": "6 Br at 2.83 Å [NaBr₆ octahedron]", "Pu": "6 Br at 2.84 Å [PuBr₆ octahedron]", "Br": "1 Na at 2.83 Å, 1 Pu at 2.84 Å and 4 Cs at 4.01 Å"}, "lowest_mixture_of_other_formulas": [{"formula": "Cs3PuBr6", "space_group": "P2_1/c", "share_of_atoms": 0.6, "formation_energy_eV_per_atom": -2.055, "structure_is_by_analogy": true}, {"formula": "NaBr", "space_group": "Fm-3m", "share_of_atoms": 0.2, "formation_energy_eV_per_atom": -1.8, "structure_is_from": "the Materials Project"}, {"formula": "CsPu2Br7", "space_group": "Pnma", "share_of_atoms": 0.2, "formation_energy_eV_per_atom": -1.999, "structure_is_by_analogy": true}], "energy_above_that_mixture_meV_per_atom": -7}, "notes_on_the_results": {"notes": ["Through its 6 Br, Na shares corners with 6 Pu. Through its 6 Br, Pu shares corners with 6 Na. That count leaves out Cs.", "The magnetic order is undecided, since the states that were compared may fill their orbitals differently.", "Against the structure on which the magnetic orders were first compared, the lowest one's relaxation strains the crystal by up to 1.4%."]}, "run_times": {"relaxation_and_ground_state": ["The learned potential PET-OMat, first guess at the structure, which DFT may not use (10 atoms): 8 s on 4 vCPUs (AMD EPYC).", "r²SCAN+rVV10 single point, 10 runs (10 atoms, spin-polarised): from 24 s (4×4×4 k-mesh, light settings) to 85 s (5×5×5 k-mesh) on 4 vCPUs, summing to 7.6 min.", "r²SCAN+rVV10 single point, 7 runs (20 atoms, spin-polarised): from 18 s (32 k-points, light settings) to 55 s (64 k-points) on 16 vCPUs, summing to 3.8 min.", "r²SCAN+rVV10 relaxation, 10 runs (spin-polarised): from 35 s (10 atoms, 6×6×6 k-mesh, 2 steps) to 1.8 min (10 atoms, 3×3×3 k-mesh, 6 steps) on 16 vCPUs, summing to 12 min.", "r²SCAN+rVV10 single point with band energies, 3 runs (20 atoms, spin-polarised): from 28 s (64 k-points, bands at 14 k-points) to 88 s (64 k-points, bands at 40 k-points) on 16 vCPUs, summing to 2.4 min.", "r²SCAN+rVV10+SOC single point with band energies, 2 runs (20 atoms, 8 k-points): 4.7 min (bands at 7 k-points) and 13 min (with a search for the band edges over many further k-points) on 16 vCPUs (Intel Xeon).", "Together these used 10 vCPU-hours."]}}